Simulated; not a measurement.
{"formula": "V2AuAl", "space_group": "P4/mmm", "property": "orbital make-up of the electronic states", "method": {"name": "r²SCAN, with Löwdin's projections of the states", "program": "our DFT code", "known_error": "In our tests on 61 crystals, our DFT code and VASP agreed within 0.05 eV on a centre and 1 point on a share nine times in ten, but another choice of orbitals often changes a share by 10 to 60% of itself, and typically moves a centre by 0.1 eV, or by 0.3 for an early metal's d and 0.7 for a metal's p."}, "notes": ["Our DFT code projects the states on free atoms' orbitals, made orthogonal by Löwdin's method, and our own script averages over energy, so counts and shares are approximate.", "A shell's centre is the mean energy of the middle 80% of its filled states, over all its element's atoms, and its marks are the means around their 10% and 90% points. Its count includes its share of the bonds, so a formally empty shell has one too.", "Energies are from the Fermi level, and states are counted down to −12 eV, or −17 for V 3d and Al 3p. A shell may have gaps between its marks, so its centre is a mean and needn't be a level. Weight in a distant band can pull a mark far out, and the centre too.", "Densities of states are of both spins, and are converged to about 5%, except beside narrow peaks and in dips. Those at the Fermi level are averaged over about 0.1 eV, so beside a steep edge they take in its tail.", "The rest of the states lies in shells that aren't named, such as most elements' outer s, or in no orbital, as between the atoms. Most metals' empty p shells aren't projected on, so their neighbours' counts and shares take in part of that weight.", "These states are calculated without spin–orbit coupling, which would split Au 5d.", "The remaining notes are on the crystal's structure and ground state.", "r²SCAN can give a metal moments that are too large, or that the real one lacks, and can choose the wrong order.", "r²SCAN's large moments on V made several metals' volumes over 5% too large in our tests."], "structure": {"cell": {"a": 3.731, "c": 4.297}, "sites": [["V", "2e", 0, 0.5, 0.5], ["Au", "1a", 0, 0, 0], ["Al", "1c", 0.5, 0.5, 0]], "relaxed_in": "r²SCAN", "starting_structure": "a calculated one from the Alexandria database"}, "values": {"filled_shells": {"V 3d": {"electrons_per_atom": 4.0, "centre_eV": -1.46, "lower_mark_eV": -4.1, "upper_mark_eV": -0.5}, "Au 5d": {"electrons_per_atom": 9.5, "centre_eV": -5.71, "lower_mark_eV": -6.6, "upper_mark_eV": -3.8}, "Al 3p": {"electrons_per_atom": 2.6, "centre_eV": -3.49, "lower_mark_eV": -7.1, "upper_mark_eV": -0.9}}, "states_at_the_fermi_level_per_eV_per_atom": 0.37, "mean_states_per_eV_per_atom_in_ranges_from_the_fermi_level": {"−1.5 to 0 eV": 1.03, "−0.3 to 0 eV": 0.42, "0 to 0.3 eV": 0.4, "0 to 1.5 eV": 0.5}, "shares_at_the_fermi_level_percent": {"V 3d": 72, "Al 3p": 13, "Au 5d": 5, "the rest": 10}, "states_at_the_fermi_level_per_eV_per_atom_of_its_element": {"V 3d": 0.54, "Au 5d": 0.079, "Al 3p": 0.19}}, "ground_state": {"method": "r²SCAN", "program": "our DFT code", "energy_above_hull_meV_per_atom": 0, "magnetic_order": "antiferromagnetic"}, "notes_on_the_results": {"notes": ["Within 1.5 eV of the Fermi level the density of states, per eV and atom and averaged over about 0.1 eV, is highest (1.56) at −1.10 eV. It stays above half of that from −1.83 to −0.48 eV, which reaches beyond those 1.5 eV. Within 1.5 eV of the Fermi level it is lowest (0.31) at +0.75 eV."]}, "run_times": {"this_property": ["Our DFT code, r²SCAN single point with density of states (8 atoms, 400 k-points, 2,592-point k-mesh for the density of states, spin-polarised): 21 s on 16 vCPUs (AMD EPYC)."]}}